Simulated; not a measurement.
{"formula": "Sr3MoO6", "space_group": "P2_1/c", "property": "Seebeck coefficient against doping and temperature", "of": {"carriers": "holes"}, "method": {"name": "Boltzmann equation at a constant relaxation time, on r²SCAN's bands with spin–orbit coupling", "program": "The DFT code and BoltzTraP2 26.3.1", "known_error": "In our only tests with gaps over 1 eV in r²SCAN, on three oxides and TiCoSb, whose gaps reach 2.2 eV, it fell short of all 14 measured coefficients, typically by a third. Our checks add no k-points between the lines that a note describes, so a value can occasionally be off by several times what they show, above all where many bands cross near an edge, as in a supercell."}, "notes": ["Each mass is that of one parabolic band with as many holes and the same conductivity or Seebeck coefficient.", "The values without an axis are for grains of all orientations side by side. In so low a symmetry the axes are the conductivity's principal ones, which are found anew at each doping and temperature.", "While one sign of carrier conducts, the coefficient depends on how the relaxation time changes with energy, and not on its length. The second set of values has scattering in proportion to the density of states, which in doped crystals missed measurements by more, nearly always falling short, and sometimes had the wrong sign.", "Doping only moves the Fermi level in the static crystal's bands, which is crude at 10²¹ per cm³. Phonon drag and polarons are left out, and whether the crystal can be so doped or so heated isn't calculated.", "The remaining notes are on the crystal's structure and ground state.", "The gap in r²SCAN is typically 20 to 30% too narrow, by our tests."], "caution": "Some of these results are doubtful; see the notes after them.", "structure": {"cell": {"a": 5.809, "b": 6.07, "c": 10.154, "beta": 124.84}, "sites": [["Sr", "2a", 0, 0, 0], ["Sr", "4e", 0.2598, 0.0532, 0.7453], ["Mo", "2d", 0.5, 0, 0.5], ["O", "4e", 0.1805, 0.0465, 0.2828], ["O", "4e", 0.2752, 0.6727, 0.0449], ["O", "4e", 0.3989, 0.2369, 0.0646]], "relaxed_in": "r²SCAN", "starting_structure": "a calculated one from the Alexandria database"}, "values": {"net_doping_per_cm3": [1e+18, 1e+19, 1e+20, 1e+21], "seebeck_coefficient_microvolt_per_K": {"300 K": [774, 576, 378, 178], "600 K": [816, 617, 419, 218], "900 K": [844, 646, 447, 248]}, "seebeck_coefficient_with_scattering_by_density_of_states_microvolt_per_K": {"300 K": [755, 556, 359, 167], "600 K": [812, 613, 415, 216], "900 K": [840, 642, 444, 244]}, "seebeck_coefficient_by_axis_microvolt_per_K": {"best conducting": {"300 K": [778, 579, 381, 178], "600 K": [813, 615, 416, 215], "900 K": [838, 640, 441, 241]}, "second": {"300 K": [775, 576, 378, 181], "600 K": [816, 618, 419, 218], "900 K": [842, 644, 445, 246]}, "third": {"300 K": [766, 568, 370, 174], "600 K": [821, 622, 424, 226], "900 K": [860, 662, 464, 266]}}, "conductivity_over_relaxation_time_1e18_per_ohm_m_s": {"300 K": [0.0052, 0.052, 0.52, 4.9], "600 K": [0.0038, 0.038, 0.38, 3.6], "900 K": [0.0029, 0.029, 0.29, 2.8]}, "conductivity_over_relaxation_time_by_axis_1e18_per_ohm_m_s": {"best conducting": {"300 K": [0.0064, 0.064, 0.64, 6.2], "600 K": [0.0047, 0.047, 0.47, 4.4], "900 K": [0.0036, 0.036, 0.35, 3.4]}, "second": {"300 K": [0.0061, 0.061, 0.6, 5.7], "600 K": [0.0045, 0.045, 0.44, 4.2], "900 K": [0.0034, 0.034, 0.34, 3.2]}, "third": {"300 K": [0.0031, 0.031, 0.31, 2.8], "600 K": [0.0022, 0.022, 0.22, 2.1], "900 K": [0.0018, 0.018, 0.18, 1.7]}}, "fermi_level_below_the_valence_band_top_eV": {"300 K": [-0.18, -0.12, -0.06, 0.01], "600 K": [-0.4, -0.28, -0.16, -0.04], "900 K": [-0.64, -0.46, -0.28, -0.1]}, "conductivity_mass_in_electron_masses": {"300 K": [5.4, 5.4, 5.5, 5.8], "600 K": [7.4, 7.4, 7.5, 7.9], "900 K": [9.6, 9.6, 9.7, 10]}, "seebeck_mass_in_electron_masses": {"300 K": [8.8, 8.8, 8.7, 7.9], "600 K": [6.1, 6.1, 6.0, 5.6], "900 K": [5.0, 5.0, 5.0, 4.8]}, "highest_power_factor_over_relaxation_time_1e10_W_per_m_K2_s": {"300 K": 16, "600 K": 17, "900 K": 17}, "doping_at_that_power_factor_per_cm3": {"300 K": 1e+21, "600 K": 1e+21, "900 K": 1e+21}, "seebeck_coefficient_at_that_power_factor_microvolt_per_K": {"300 K": 182, "600 K": 218, "900 K": 248}, "gap_of_these_bands_eV": 2.69}, "ground_state": {"method": "r²SCAN", "program": "dft", "energy_above_hull_meV_per_atom": 13, "magnetic_order": "none"}, "notes_on_the_results": {"notes": ["The holes are so heavy that they may hop rather than move in bands, which the calculation assumes.", "The bands have a gap of 2.69 eV, against a gap of 2.70 eV without spin–orbit coupling.", "Within 0.3 eV of their top, the valence bands have maxima at the zone-boundary point k = (0, 0.5, 0.5) (one valley, shared by 2 bands), at the zone-boundary point k = (0.5, 0, 0) (one valley, 0.01 eV lower), at a point near k = (0.39, 0, −0.2) (2 valleys, 0.21 eV lower), at the zone-boundary point k = (0.5, 0, 0) (one valley, 0.25 eV lower) and further off at other points. Here k is in the reciprocal axes of the conventional cell. Valleys with a barrier of under 15 meV between them count as one. Where two bands cross, the interpolation can make the crossing look like a valley.", "The sums count the calculated bands' states within 1.2 eV of the band edges, with BoltzTraP2's limit on the Fermi function's argument (fd._FD_XMAX) set to 60. For the second set, our script finds the mean squared velocity at each energy in bins of 0.005 meV, on up to eight randomly shifted k-meshes.", "BoltzTraP2 interpolated the bands from 1,131 k-points that symmetry leaves distinct, and misses further points near the edges by about 1 meV. The crystal's lattice planes lie up to 8.3 Å apart, so each k-point near a band edge was put on a line of 16 across the zone, at right angles to those planes. As a check, the sums were repeated with lines of half as many, and with a Fourier series that is smoother from one line to the next, each time with other random shifts. That changes the given tables of Seebeck coefficients and conductivities by 1% or less, with a coefficient's size taken as at least 86 μV/K and at most 500.", "The highest power factor is sought among the dopings of 10¹⁷ to 10²¹ per cm³ that give the coefficient the carriers' own sign, and leave the Fermi level within 0.5 eV of the gap. At 600 and 900 K it is still rising at one of those limits.", "The remaining notes are on the crystal's structure and ground state.", "The crystal lies 13 meV per atom above another structure of this formula, one built by analogy with a form of Sr₃WO₆, in space group P1."]}, "run_times": {"this_property": ["r²SCAN+SOC single point with band energies, 6 runs (20 atoms, 36 k-points): from 33 s (bands at 45 k-points) to 5.1 min (bands at 237 k-points) on 16 vCPUs, summing to 19 min.", "BoltzTraP2, band interpolation and Boltzmann transport, 3 runs (20 atoms, 23 bands): from 20 s (575 irreducible k-points) to 28 s (1,131 irreducible k-points) on 4 vCPUs, summing to 73 s.", "BoltzTraP2, band interpolation and search for valleys (20 atoms, 23 bands, 186 irreducible k-points): 3 s on 4 vCPUs (Intel Xeon).", "Together these used 5.2 vCPU-hours."]}}